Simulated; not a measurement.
{"formula": "C6H24Br2N4O2", "space_group": "P2_1/c", "property": "Bader charges", "method": {"name": "r²SCAN+rVV10, with Bader's analysis of the density", "program": "our DFT code", "known_error": "In our tests on over 100 crystals, our DFT code's and VASP's mean charges of an element differed by 0.01 e in the median, and by about 0.3 e at most, in perchlorates, where our DFT code's match a calculation with all the electrons."}, "notes": ["Sites are numbered by element in the order of the structure's list, and are given only where an element's atoms differ by 0.05 e or more.", "A Bader charge is not an oxidation state: in a salt it's usually smaller, and in an alloy it also counts how the atoms share the space.", "Our own script averages the atoms' charges, and gives any maximum of the density on a bond between two like atoms of a non-metal or metalloid to those atoms.", "The remaining notes are on the crystal's structure and ground state.", "In a crystal of molecules, the gap in r²SCAN+rVV10 was typically 35 to 45% narrower than by G₀W₀ in our tests."], "values": {"mean_charges_e": {"C": 0.32, "H": 0.28, "O": -1.26, "N": -1.14, "Br": -0.74}, "charges_of_unlike_sites_e": {"C1": 0.29, "C2": 0.34, "C3": 0.35, "H1": 0.47, "H2": 0.4, "H3": 0.06, "H4": 0.07, "H5": 0.04, "H6": 0.46, "H7": 0.02, "H8": 0.05, "H9": 0.54, "H10": 0.02, "H11": 0.62, "H12": 0.58}, "mean_basin_volumes_Å3": {"C": 7.7, "H": 4.6, "O": 19.0, "N": 12.6, "Br": 41.9}}, "structure": {"cell": {"a": 4.596, "b": 10.77, "c": 13.252, "beta": 91.74}, "sites": [["C", "4e", 0.0824, 0.1027, 0.3126], ["C", "4e", 0.0969, 0.5123, 0.4558], ["C", "4e", 0.1026, 0.5707, 0.2804], ["H", "4e", -0.011, 0.6503, 0.0377], ["H", "4e", 0.1962, 0.1235, 0.1183], ["H", "4e", 0.2231, 0.0253, 0.3355], ["H", "4e", 0.2153, 0.1851, 0.3004], ["H", "4e", 0.2227, 0.071, 0.9383], ["H", "4e", 0.242, 0.5562, 0.0874], ["H", "4e", 0.2541, 0.5863, 0.4752], ["H", "4e", 0.2298, 0.0128, 0.7656], ["H", "4e", 0.2384, 0.7093, 0.1222], ["H", "4e", 0.2559, 0.6466, 0.2978], ["H", "4e", 0.2819, 0.5814, 0.6613], ["H", "4e", 0.4268, 0.6643, 0.7482], ["O", "4e", 0.384, 0.6632, 0.6758], ["N", "4e", 0.0809, 0.0449, 0.134], ["N", "4e", 0.1112, 0.6312, 0.1028], ["Br", "4e", 0.3925, 0.1625, 0.5809]], "relaxed_in": "r²SCAN+rVV10", "starting_structure": "a measured one from the Crystallography Open Database"}, "ground_state": {"method": "r²SCAN+rVV10", "program": "our DFT code", "energy_above_hull_meV_per_atom": 80, "magnetic_order": "none"}, "run_times": {"this_property": ["Our DFT code, r²SCAN+rVV10 single point with Bader charges (76 atoms, 72 k-points): 20 s on 16 vCPUs (AMD EPYC)."]}}